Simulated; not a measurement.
{"formula": "Zr2VMn3", "space_group": "R-3m", "property": "magnetocrystalline anisotropy and orbital moments", "method": {"name": "r²SCAN with spin–orbit coupling, in the projected form, by second variation, summed by tetrahedra, without the spins' canting", "program": "dft", "known_error": "On 20 ferromagnetic metals in our tests, given their measured structures and orders, it had the measured easy direction for 16 and the anisotropy constant within a factor of two for 10, but another order can reverse its sign. r²SCAN has no unique form for spins that can tilt. On 60 random magnets with small cells, in the DFT code but with smearing, older PAW data and coarser k-meshes, the spin–orbit part in its multicollinear form, which we trust less, differed from the projected form's by a median of 21%, and had the other sign for 6."}, "notes": ["In the calculated order, spins are opposed in all of the Mn–V pairs at 2.55 Å and in none of the Mn–Mn pairs at 2.66 Å. The real crystal's pattern can be another.", "The anisotropy is for 0 K, and includes the dipolar energy. We haven't tested the orbital moments against measurements.", "The remaining notes are on the crystal's structure and ground state.", "r²SCAN can give a metal moments that are too large, or that the real one lacks, and can choose the wrong order.", "r²SCAN's large moments on Mn made several metals' volumes over 5% too large in our tests."], "caution": "Some of these results are doubtful; see the notes after them.", "values": {"anisotropy_constant_MJ_per_m3": -0.7, "anisotropy_energy_meV_per_magnetic_atom": -0.11, "easy_plane_at_right_angles_to": "c", "direction_is_clear_of_the_k_point_error": true, "field_that_turns_it_out_of_the_plane_T": 3.7, "spin_magnetisation_T": 0.48, "orbital_moments_μB": {"spins along c": {"Zr": -0.019, "V": -0.04, "Mn": 0.003}, "spins along a": {"Zr": -0.023, "V": -0.024, "Mn": 0.004}}}, "structure": {"cell": {"a": 5.32, "c": 12.245}, "sites": [["Zr", "6c", 0, 0, 0.3766], ["V", "3a", 0, 0, 0], ["Mn", "9d", 0.5, 0, 0.5]], "relaxed_in": "r²SCAN", "starting_structure": "a calculated one from the Alexandria database"}, "ground_state": {"method": "r²SCAN", "program": "dft", "energy_above_hull_meV_per_atom": 0, "magnetic_order": "ferrimagnetic"}, "notes_on_the_results": {"notes": ["Spin–orbit coupling is added to the collinear state by second variation. In r²SCAN the spin moments within atomic spheres are Zr −0.79, V −2.02, Mn 3.06 μB. The magnetic atoms are taken to be those of V and Mn.", "The spins lie in the plane at right angles to c. Along c they cost 0.110 meV per magnetic atom more, so K = −0.70 MJ/m³, to within about 0.01 from the k-points and how they are summed.", "In meV per magnetic atom, the energy along a less that along c is made of +0.001 from spin–orbit coupling in second variation with smearing, −0.003 from removing the smearing and −0.107 from the dipolar fields between the atoms (without a sample's shape). Half the change in each element's spin–orbit energy is Zr +0.068, V +0.026, Mn −0.094. That splits what two elements cause together equally between them, and would add up to the first part if second order were exact. The shares leave out what removing the smearing adds, so they are at best a rough guide to which element causes the anisotropy.", "Orbital moments are means over a site's atoms, projected on orthogonalised (Löwdin) atomic orbitals, in second variation, and positive where parallel to the atom's spin.", "As a magnet it has no easy axis, and so no magnetic hardness.", "The elements' parts nearly cancel, so second variation may be far off a self-consistent result.", "The dipolar part is summed over the spin density of the run without spin–orbit coupling. It leaves out each atom's field on itself, taking an atom to be all the points that lie nearest to it. With touching spheres as the atoms, it would be −0.113 meV per magnetic atom, in place of −0.107.", "In its projected form, r²SCAN sees the spin density only along the direction that is being tested, so a tilt of the spins away from that direction has no exchange field. Symmetry lets the spins cant when they lie along some of these directions. The projected form leaves out the energy of that canting, which can exceed the whole anisotropy, and reverse its sign.", "By the DFT code's own check, second variation's spin–orbit part may be off even in sign, through terms of higher order in the coupling or too coarse a k-mesh.", "The finest k-mesh has 3,456 points. The directions' energies are summed on it by tetrahedra, which have no smearing but converge more slowly with the k-mesh. The density, the spin and orbital moments and the elements' shares have a Gaussian smearing of 0.1 eV. The PAW data and the cutoff, of 528 eV, are the defaults of the DFT code."]}, "run_times": {"this_property": ["r²SCAN single point (6 atoms, 432 k-points, spin-polarised): 12 s on 4 vCPUs (Intel Xeon).", "NumPy and SciPy, dipolar sum over the spin density: 3 s on 4 vCPUs (Intel Xeon).", "r²SCAN single point with force-theorem magnetic anisotropy, continued from the converged state (6 atoms, 432 k-points, 3,456-point k-mesh for the non-self-consistent bands, spin-polarised): 2.1 min on 4 vCPUs (Intel Xeon).", "Together these used 9.5 vCPU-minutes."]}}